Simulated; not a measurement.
{"formula": "Tb3Ga5O12", "space_group": "Ia-3d", "property": "elastic stiffness", "method": {"name": "r²SCAN, from the stresses under strains of about 1% with the atoms relaxed, at 0 K", "program": "our DFT code", "known_error": "In our tests of r²SCAN on semiconductors and insulators without moments, the bulk modulus was typically 6% from the measured one (167 crystals), and the shear modulus 4%, mostly too high (57)."}, "notes": ["The constants are the independent ones, in Voigt's notation.", "The first three moduli are a polycrystal's, as Hill's means of Reuss's and Voigt's bounds, and they give the sound speeds and the Debye temperature. The hydrostatic bulk modulus is a single crystal's, in the limit of zero pressure. The minimum conductivity is Cahill's estimate of what vibrations alone would carry in the same solid fully disordered, at high temperature, and isn't the crystal's.", "An elastically stable crystal can still have unstable vibrations.", "With 4f held in the core, any softening from those electrons' order or their response to a strain is left out. In our tests on 19 such crystals of trivalent lanthanides, eight of them elements, the bulk modulus was typically 4% from the measured one.", "The remaining notes are on the crystal's structure and ground state.", "Tb is calculated as trivalent, with its 4f electrons held in the core, so their moment and levels are left out. Its PAW file is pslibrary's, regenerated with an added f projector that was set by agreement with VASP.", "Tb's filled 4f level can really lie above the anions' bands, and narrow the gap greatly.", "The gap in r²SCAN is usually too narrow, unless a real 4f level lies inside it."], "values": {"bulk_modulus_GPa": 179, "shear_modulus_GPa": 90.4, "young_modulus_GPa": 232, "poisson_ratio": 0.28, "elastically_stable": true, "elastic_constants_GPa": {"C11": 293, "C12": 122, "C44": 93.7}, "density_g_per_cm3": 7.26, "hydrostatic_bulk_modulus_GPa": 179, "bulk_modulus_bounds_GPa": [179, 179], "shear_modulus_bounds_GPa": [90.3, 90.5], "universal_anisotropy_index": 0.01, "bulk_over_shear_modulus": 1.98, "young_moduli_along_x_y_z_GPa": [222, 222, 222], "linear_compressibilities_along_x_y_z_per_TPa": [1.86, 1.86, 1.86], "longitudinal_sound_speed_km_per_s": 6.42, "transverse_sound_speed_km_per_s": 3.53, "mean_sound_speed_km_per_s": 3.93, "debye_temperature_K": 517, "minimum_lattice_thermal_conductivity_W_per_m_K": 1.5}, "measured": ["The measured hardness is 15.7 GPa, a Vickers hardness, corrected for its variation with load, by microindentation, on the (111) face of a single crystal (Sirdeshmukh et al., Bulletin of Materials Science, 2001).", "A hardness depends on the load, and on the sample's defects and grain size.", "Measured: C44 96.7 GPa (single crystal, 1.4 K, ultrasound velocity).", "Measured: density 7.13 g/cm³ (theoretical density).", "Measured: density 7.13 g/cm³ (garnet, single crystal)."], "structure": {"cell": {"a": 12.304}, "sites": [["Tb", "24c", 0.125, 0, 0.25], ["Ga", "16a", 0, 0, 0], ["Ga", "24d", 0.375, 0, 0.25], ["O", "96h", 0.028, 0.0551, 0.6497]], "relaxed_in": "r²SCAN", "starting_structure": "a calculated one from the Materials Project"}, "ground_state": {"method": "r²SCAN", "program": "our DFT code", "energy_above_hull_meV_per_atom": 0, "magnetic_order_without_4f_moments": "none"}, "run_times": {"this_property": ["Our DFT code, r²SCAN relaxation in a fixed cell for the elastic constants, 2 runs (80 atoms, 3×3×3 k-mesh, 4 steps): 29 to 30 s each on 16 vCPUs (AMD EPYC)."]}}